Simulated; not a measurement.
{"formula": "SrPd4SbAs2", "space_group": "P4/mmm", "property": "Mössbauer parameters", "of": {"nucleus": "121Sb"}, "method": {"name": "r²SCAN", "program": "dft", "known_error": "In our tests its isomer shifts missed 16 measured ones by 0.5 mm/s on average, and its quadrupole couplings missed 83 measured ones of various elements, three of them Sb's, by 10% in the median."}, "notes": ["The parameters are for atoms at rest. Velocities are for the γ ray of 37.13 keV. The coupling is eQVzz, for the ground level's tabulated quadrupole moment Q of −543 mb (Stone, IAEA, INDC(NDS)-0833, 2021).", "The isomer shift is against InSb, from the density at the nucleus by a straight line that is fitted to the measured shifts of 16 sites. In our tests that line put InSb itself at +0.47 mm/s, and not at zero. How well it ranks similar crystals hasn't been tested.", "Spin–orbit coupling is left out, which can move the gradients at and beside Sb. In our tests it moved some heavy elements' by next to nothing, and Bi's in Bi₂Se₃ by over half."], "values": {"sites": {"Sb": {"isomer_shift_mm_per_s": 1.44, "quadrupole_coupling_mm_per_s": -3.17, "Vzz_1e21_V_per_m2": 7.23, "asymmetry": 0, "Vzz_axis": "along c"}}}, "structure": {"cell": {"a": 4.41, "c": 8.111}, "sites": [["Sr", "1a", 0, 0, 0], ["Pd", "4i", 0, 0.5, 0.3113], ["Sb", "1b", 0, 0, 0.5], ["As", "2h", 0.5, 0.5, 0.1562]], "relaxed_in": "r²SCAN", "starting_structure": "a calculated one from the Alexandria database"}, "ground_state": {"method": "r²SCAN", "program": "dft", "energy_above_hull_meV_per_atom": 30, "magnetic_order": "none"}, "notes_on_the_results": {"notes": ["By Löwdin's projections, Sb's valence shell holds 1.56 s and 3.37 p electrons, of which the p orbital along the axis of Vzz holds 1.06 electrons, and the two across it 1.15 each on average. These counts move charge from anions to cations, so they compare only between sites with like neighbours, and to about 0.03 electron. In our tests an imbalance of under 0.2 electron followed the gradient poorly. In a few test crystals an s electron was worth about −19 mm/s of shift, and a p electron +1."]}, "run_times": {"this_property": ["r²SCAN single point with electric field gradients (8 atoms, 2,366 k-points): 14 s on 16 vCPUs (AMD EPYC).", "r²SCAN single point with electric field gradients (8 atoms, 1,152 k-points): 25 s on 4 vCPUs (AMD EPYC).", "r²SCAN single point (8 atoms, 576 k-points): 22 s on 4 vCPUs (AMD EPYC).", "Together these used 6.9 vCPU-minutes."]}}